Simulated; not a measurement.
{"property": "migration barrier of a dopant or an impurity", "host": "Al", "host_structure": "fcc", "guest": "Sn", "defect": "Sn on a site of Al, paired with a vacancy of Al", "definition": "The highest point of the lowest path that was found on which the guest can travel without end in at least one direction, counted from the defect's lowest form (a form is a relaxed local minimum). As for diffusion in equilibrium, the path needn't pass through that form, though a guest that starts there has to get out of it first. Only paths on which the vacancy stays within 4.0 Å of the guest's site count, so the path has any way that the vacancy needs round the guest as well as their exchange. It leaves out the energy to form the vacancy.", "method": "Plane-wave PAW DFT in our DFT code, on the host's r²SCAN lattice, with the supercell fixed and all atoms free. Forms were relaxed from many starts and joined by climbing-image elastic bands, in r²SCAN at 420 eV, in 108 sites with 3×3×3 k-points. In all it took 7 relaxations and 9 bands in r²SCAN. r²SCAN's barrier is from single points on the deciding structures, at 520 eV with 6×6×6 k-points. It has no spin polarisation. There is no zero-point, thermal, spin–orbit or added dispersion term.", "known_errors": "r²SCAN missed 10 measured activation energies of solutes in Cu and Al by 0.23 eV on average (at worst 0.56 too low). No other host was checked. The search can miss a lower form or path. A second one, with other random starts and twice the effort, moved 3 of 97 barriers by over 0.1 eV. VASP, on the same structures, came within 0.02 eV of 18 r²SCAN barriers of closed-shell defects in hosts with a gap, on average, and 0.11 at worst.", "migration_barrier_eV": {"r2SCAN": 0.89}, "r2SCAN_barrier_is_for_travel": "in all three dimensions", "highest_hop_in_which_the_guest_moves": {"top_over_the_lowest_form_eV": {"r2SCAN": 0.44}, "top_over_its_own_lower_end_in_r2SCAN_as_relaxed_eV": 0.47}, "diffusion_by_thermal_vacancies": {"about": "The activation energy is the formation energy, less the binding (positive if they attract), plus the migration barrier, all in r²SCAN.", "r2SCAN_vacancy_formation_eV": 0.79, "r2SCAN_binding_of_the_lowest_pair_eV": 0.3, "r2SCAN_activation_energy_eV": 1.38}, "directions": {"about": "These are r²SCAN's as relaxed, and those by extent count from form A. Directions and planes are in the conventional cell, and stand for their equivalents, which together may span more dimensions than one path does. All but the lowest had a lighter search, and so are upper bounds.", "r2SCAN_barriers_by_extent_of_travel_eV": {"in all three dimensions": 0.9}}, "path": {"about": "Structures and energies here are r²SCAN's as relaxed, before the final single points, and energies count from form A. A letter stands for all of a form's copies by symmetry, and a hop may be taken either way. Up to five of the lowest forms are listed, with those on the path. Other atoms than those named may lie well off their sites.", "forms": {"A": {"r2SCAN_energy_eV": 0.0, "is": "Sn on a site of Al, with a site of Al empty 2.8 Å from its own. Nearest to the guest are 11 Al at 2.83 to 3.05 Å."}, "B": {"r2SCAN_energy_eV": 0.32, "is": "Sn on a site of Al, with a site of Al empty 4.0 Å from its own. Nearest to the guest are 12 Al at 2.90 to 2.91 Å."}}, "hops": [{"hop": 1, "between": ["A", "B"], "largest_moves": "Al by 2.8 Å", "r2SCAN_energies_along_it_eV": [0.0, 0.13, 0.52, 0.83, 0.9, 0.74, 0.46, 0.32], "is_the_highest": true}, {"hop": 2, "between": ["A", "A"], "largest_moves": "Sn by 2.4 Å", "r2SCAN_energies_along_it_eV": [0.0, 0.11, 0.37, 0.47, 0.35, 0.12, 0.0]}], "a_sequence_of_hops_that_repeats": [1, 1, 2], "at_the_highest_saddle": "Nearest to the guest are 12 Al at 2.85 to 3.06 Å."}, "r2SCAN_as_relaxed_by_sites_in_the_supercell_eV": {"108": 0.9}, "structures": {"about": "The cells are the host's r²SCAN ones. The atoms are those within 4.5 Å of the guest, in Å from it, as r²SCAN relaxed them. The saddle needn't lie beside the lowest form.", "space_group": "Fm-3m (225)", "conventional_cell_ang": [[3.992, 0.0, 0.0], [0.0, 3.992, 0.0], [0.0, 0.0, 3.992]], "supercell_ang": [[0.0, 0.0, 11.975], [11.975, 0.0, 0.0], [0.0, 11.975, 0.0]], "lowest_form": ["Sn 0.00 0.00 0.00", "Al -0.15 1.92 2.07", "Al -0.15 1.92 -2.07", "Al 1.92 -0.16 -2.07", "Al 1.92 -0.16 2.07", "Al -2.20 1.91 0.00", "Al 1.91 -2.21 0.00", "Al -2.18 -0.14 -2.03", "Al -2.18 -0.14 2.03", "Al -0.14 -2.18 2.03", "Al -0.14 -2.18 -2.03", "Al -2.15 -2.16 0.00", "Al -0.13 3.81 0.00", "Al 3.82 -0.14 0.00", "Al -0.15 -0.15 -3.99", "Al -0.15 -0.15 4.00", "Al -4.13 -0.15 0.00", "Al -0.14 -4.13 0.00"], "highest_saddle": ["Sn 0.00 0.00 0.00", "Al -0.11 1.95 2.08", "Al -0.11 1.95 -2.08", "Al 2.00 -2.09 0.00", "Al -2.17 1.93 0.00", "Al 1.95 -0.16 2.16", "Al 1.95 -0.16 -2.16", "Al -2.15 -0.12 -2.03", "Al -2.15 -0.12 2.03", "Al -0.10 -2.15 2.03", "Al -0.10 -2.15 -2.03", "Al -2.12 -2.13 0.00", "Al 2.87 1.04 0.00", "Al -0.09 3.84 0.00", "Al -0.12 -0.12 4.00", "Al -0.12 -0.12 -4.01", "Al -0.08 -4.09 0.00", "Al -4.11 -0.12 0.00"]}, "warnings_in_any_run_including_those_set_aside": {"cutoff_below_recommended": "The cutoff of 420 eV is below the recommended 500 eV."}, "run_times": ["a stretch of the search, which is many r²SCAN relaxations and elastic bands, in our DFT code (107 atoms): 4,499 s on 16 vCPUs (AMD EPYC).", "r²SCAN single point, at the higher cutoff and on the finer mesh, in our DFT code, 4 runs (107 atoms): 330 to 429 s each on 16 vCPUs (AMD EPYC).", "r²SCAN relaxation and single point of a cell without the pair, in our DFT code, 3 runs (107 to 108 atoms): 440 to 530 s each on 16 vCPUs (AMD EPYC)."]}